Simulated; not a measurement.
{"formula": "LaAg2CuF8", "space_group": "P-1", "property": "electric field gradients and quadrupole couplings", "method": {"name": "r²SCAN+U (U = 3 eV on Cu)", "program": "dft", "known_error": "In our tests on 74 crystals, none a known magnet or with a U, 83 quadrupole couplings lay typically 10% from the measured ones, but small ones can be far off, and in four salts with nearly degenerate d orbitals Fe's Mössbauer splittings were mostly 1.6 to 3 times too large."}, "notes": ["The gradients are for atoms at rest. Vzz is the tensor's principal value of largest size. A coupling is the size of eQVzz/h, for the isotope's tabulated quadrupole moment Q (Stone, IAEA, INDC(NDS)-0833, 2021). A site's number counts its element's sites in the structure's order.", "The gradients are those of the magnetic state, whose order, uneven filling of the orbitals or slight distortion can give a site a gradient or an asymmetry that the structure's symmetry forbids. Where it makes a site's atoms differ, the largest is given. An NQR line leaves out the hyperfine field of that order, which would split it.", "The remaining notes are on the crystal's structure and ground state.", "r²SCAN+U can choose the wrong magnetic order, or give one to a crystal that really has none."], "caution": "Some of these results are doubtful; see the notes after them.", "values": {"sites": {"Ag": {"Vzz_1e21_V_per_m2": 9.12, "asymmetry": 0.22}, "La": {"Vzz_1e21_V_per_m2": 5.77, "asymmetry": 0.82, "isotope": "139La", "quadrupole_coupling_size_MHz": 28.8, "highest_NQR_line_MHz": 5.72}, "Cu": {"Vzz_1e21_V_per_m2": -14.8, "asymmetry": 0.07, "Vzz_axis": "at 89° to its shortest bond (to F)", "isotope": "63Cu", "quadrupole_coupling_size_MHz": 78.9, "highest_NQR_line_MHz": 39.5}, "F1": {"Vzz_1e21_V_per_m2": 6.1, "asymmetry": 0.79}, "F2": {"Vzz_1e21_V_per_m2": 9.02, "asymmetry": 0.38}, "F3": {"Vzz_1e21_V_per_m2": 9.79, "asymmetry": 0.65}, "F4": {"Vzz_1e21_V_per_m2": 5.24, "asymmetry": 0.58}}}, "structure": {"cell": {"a": 4.086, "b": 5.289, "c": 8.054, "alpha": 88.92, "beta": 89.72, "gamma": 87.11}, "sites": [["Ag", "2i", 0.4648, 0.49, 0.2727], ["La", "1a", 0, 0, 0], ["Cu", "1b", 0, 0, 0.5], ["F", "2i", 0.0416, 0.3519, 0.8133], ["F", "2i", 0.0477, 0.137, 0.287], ["F", "2i", 0.3668, 0.7597, 0.4735], ["F", "2i", 0.5001, 0.7672, 0.9425]], "relaxed_in": "r²SCAN+U (U = 3 eV on Cu)", "starting_structure": "a calculated one from the Alexandria database"}, "ground_state": {"method": "r²SCAN+U", "program": "dft", "energy_above_hull_meV_per_atom": 76, "magnetic_order": "ferrimagnetic", "kind_of_order_is_decided_in_this_method": false}, "notes_on_the_results": {"notes": ["By Löwdin's projections, Cu's d orbitals hold 9.16 electrons, and dxy + dx²−y² − (dxz + dyz)/2 − dz² is −0.74, with z along the axis of Vzz. These counts move charge from anions to cations, so they compare only between sites with like neighbours, and to about 0.03 electron. A positive imbalance makes Vzz more positive, but uneven p orbitals, which aren't counted, often outweigh it.", "At Ag, La, F1, F2, F3 and F4, a coarser mesh of k-points may change the gradient by up to a quarter, or by 0.04 × 10²¹ V/m² where it is small.", "Where the asymmetry is near 1, Vzz's sign and axis say little.", "The remaining notes are on the crystal's structure and ground state.", "The electrons with a U may settle in several states, and this is the lowest that a search found in this cell.", "The ground state's Fermi level lies about 0.2 eV below a gap of about 1.7 eV, with 1 hole between them for every 12 atoms.", "The crystal comes out as a metal with its U, which suits insulators: a U favours moments, and an order of charges or orbitals that would open a gap can be missed."]}, "run_times": {"this_property": ["r²SCAN+U single point with electric field gradients, 2 runs (12 atoms, spin-polarised): 61 s (504 k-points) and 2.1 min (1,056 k-points) on 16 vCPUs (AMD EPYC).", "r²SCAN+U single point (12 atoms, 504 k-points, spin-polarised): 79 s on 16 vCPUs (AMD EPYC).", "Together these used 71 vCPU-minutes."]}}